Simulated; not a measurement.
{"formula": "Rb3PbNi2F9", "space_group": "P-3m1", "property": "magnetic ground state among collinear orders", "method": {"name": "r²SCAN+U (U = 2.4 eV on Ni)", "program": "dft", "known_error": "On oxides and halides with a U in our tests, it told rightly whether a magnet has a net moment or is an antiferromagnet in 158 of 184, missed measured ordered moments by 0.3 μB on average, and gave an order to 10 of 11 that really have none. Its competing phases and elements may have used any of our builds. Put on one zero, their energies agreed within 0.13 meV per atom in nine of ten, but about one magnetic run in fifty ended in another state."}, "notes": ["The moments are spins alone, and a site's is that within a sphere whose radius is about 0.4 of its atom's shortest bond.", "The values with spin–orbit coupling rest on a further run, with no atom moved and the spins started along c. All the others leave it out.", "In our tests on five chlorides and bromides, the gap in r²SCAN with a U was up to 1.5 eV too narrow. We have tested no fluoride, whose gap may be several eV too narrow.", "With spin–orbit coupling a gap in r²SCAN+U is usually too narrow, so it needn't be nearer the real one than the gap without."], "caution": "Some of these results are doubtful; see the notes after them.", "values": {"magnetic_order": "antiferromagnetic", "kind_of_order_is_decided_in_this_method": true, "net_moment_μB_per_formula_unit": 0.0, "site_moments_μB": {"Ni": [1.74, -1.74]}, "with_spin_orbit": {"sizes_of_spin_moments_μB": {"Ni": 1.73}}, "without_it_on_the_same_k_points": {"sizes_of_spin_moments_μB": {"Ni": 1.74}}, "list_of_orders": [{"order": "the ground state's order (spins opposed in all of the Ni–Ni pairs at 4.14 Å and all at 6.39 Å)", "energy_meV_per_magnetic_atom": -28}, {"order": "spins opposed in all of the Ni–Ni pairs at 4.14 Å and none at 6.39 Å", "energy_meV_per_magnetic_atom": -26}, {"order": "spins opposed in 2/3 of the Ni–Ni pairs at 4.14 Å and 1/3 at 6.39 Å", "energy_meV_per_magnetic_atom": -19.0}, {"order": "spins opposed in 2/3 of the Ni–Ni pairs at 4.14 Å and 2/3 at 6.39 Å", "energy_meV_per_magnetic_atom": -17.4}, {"order": "parallel spins", "energy_meV_per_magnetic_atom": 0}]}, "structure": {"cell": {"a": 6.015, "c": 7.61}, "sites": [["Rb", "1a", 0, 0, 0], ["Rb", "2d", "1/3", "2/3", 0.3102], ["Pb", "1b", 0, 0, 0.5], ["Ni", "2d", "1/3", "2/3", 0.8521], ["F", "3e", 0.5, 0, 0], ["F", "6i", 0.1795, 0.8205, 0.6966]], "relaxed_in": "r²SCAN+U (U = 2.4 eV on Ni)", "starting_structure": "a calculated one from the Alexandria database"}, "ground_state": {"method": "r²SCAN+U", "program": "dft", "energy_above_hull_meV_per_atom": 24}, "notes_on_the_results": {"notes": ["By their coarse meshes of k-points, the list's energies can be several meV off.", "Spins are opposed in all of the Ni–Ni pairs at 4.14 Å. The spins form alternating (001) layers, 2.2 to 5.4 Å apart. The pairs that F bridges at over 140° are Ni–F–Ni at 4.14 Å (180°), all opposed.", "This is the lowest state found from nine collinear starts. The list's distances and energies, per Ni, are from rougher runs with fewer k-points, on the structure relaxed from parallel spins. With the full k-points, and relaxed only where that promised a gain, this state lies 28 meV per Ni below parallel spins. Relaxing this order promised next to no gain, so its structure is the one to which the parallel start relaxed. The list leaves out further states, from −10.5 up."]}}